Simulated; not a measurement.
{"material": "W on BAs(001)", "family": "semiconductors under one contact", "design": {"semiconductor": "BAs", "face": "(001)", "contact": "W"}, "name": "W on BAs(001)", "semiconductor": "BAs", "semiconductor_face": "(001)", "contact": "W", "contact_structure": "bcc", "contact_space_group": "Im-3m", "spin": "none, so any magnetic order is left out", "terminating_element": null, "segregated_element": null, "method": "Periodic cells of alternating semiconductor and contact, each with two interfaces and its own orientation of the contact, which takes the strain. The learned potential PET-MAD chose each cell's endings and arrangement. Our DFT code then relaxed all but the semiconductor's middle in r²SCAN (PAW, 480 eV). A barrier joins r²SCAN's Fermi level to the bulk's HSE06 band edges through the electrostatic potential in that middle, with spin–orbit coupling in the valence edge. It and the interface energy are means of the cell's two interfaces. The interface energy is against the bulk semiconductor and the strained contact, whose strain energy is the learned potential's, at the chemical potentials given, and against the pure element for any added atoms. A relaxation has settled once its forces are under 0.12 eV/Å and the next step promises under 0.03 eV, or once they are under 0.35 eV/Å and two steps have gained under 0.03 eV.", "check_against_measurements": {"summary": "The calculated electron barriers were compared with 84 published values, for cleanly laid metals and a few silicides on 16 semiconductors, and their difference between two semiconductors under one contact was 0.42 eV off (root mean square), or 0.38 eV without two partly finished cases. Diamond, SiC, GaN and ZnO were then set aside, as their barriers had been 0.6 to 1.2 eV off in separate checks of changing the contact, and on the other eleven it was 0.30 eV off, against 0.58 eV for predicting none, with barriers that were 0.16 eV too low on average, and nearly 0.4 eV on ZnS, ZnTe and CdTe. The difference between two contacts on one III–V crystal was worse than predicting none, and so was that between two nitrides or other such compounds on Si or Ge. On Ge, counting a later comparison, six of the seven contacts that were calculated under 0.35 eV measure 0.49 to 0.60. The ordered alloys, InAs, GaSb, AlSb, AlP, BP, BAs, BeTe, CdSe, the polar faces of CdS, compound contacts on any of these but Si and Ge, hole barriers, interface energies and the effect of changing the face are unchecked.", "properties": {"electron barrier": {"bar": "missed, with an error in a change of 0.42 eV, against a bar of 0.40 and 1.50 for predicting no change, once two partly finished cases are counted", "least_change_taken_as_resolved": "0.45 eV"}}, "failed": {"a barrier's change between two contacts on one III–V crystal": "an error in a change of 0.22 eV, against a bar of 0.40 and 0.17 for predicting no change", "a barrier's change between two nitrides or other such compounds on Si or Ge": "an error in a change of 0.36 eV, against a bar of 0.40 and 0.26 for predicting no change"}}, "notes": ["arsenic's chemical potential is against its layers as r²SCAN relaxed them, which lie much further apart than in grey arsenic", "every interface is clean and at 0 K; the search lets the outer 3 to 4 Å of each crystal mix, which for a reactive metal can take up most or all of the contact, as that may be only 11 Å thick", "the search is short and can miss the lowest arrangement, and the barriers have no image lowering or band bending", "the k-mesh is shifted to leave out the zone's centre, so states at a band's very edge aren't sampled; a negative barrier means that the Fermi level lies in the band, and its size is rough", "VASP supplied the band edges' small steps from the k-mesh to the true extrema, and the spin–orbit shift"], "caution": "Some of these results are doubtful; see the notes after them.", "electron_barrier_eV": 1.24, "hole_barrier_eV": 0.52, "hse06_band_gap_eV": 1.76, "interface_energy_J_per_m2": 2.1, "values_are": "means over the cells", "cells_without_a_result": 0, "barrier_standard_error_eV": 0.1, "barrier_standard_error_is": "from the 0.14 eV by which such a contact's cells usually scatter", "chemical_potentials_against_the_elements_eV": {"B": -0.1, "As": -0.1, "W": 0.0}, "cells": [{"contact_face": "(310)", "contact_strains_percent": [0.7, -4.5], "area_angstrom2": 45.8, "formula": "As38B39W36", "electron_barrier_eV": 1.28, "hole_barrier_eV": 0.48, "interface_energy_J_per_m2": 2.0, "k_mesh": [4, 4, 1], "largest_force_eV_per_angstrom": 0.067, "relaxation_settled": true, "thickest_mixed_layer_angstrom": 0.3, "contact_atoms": 36, "contact_atoms_over_3.6_angstrom_from_the_semiconductors": 18, "structure_from_the_learned_potential": {"lattice_angstrom": [[6.769, 0.0, 0.0], [0.0, 6.769, 0.0], [-2.898, -0.988, 35.353]], "species": ["W", "W", "W", "W", "W", "W", "W", "W", "W", "W", "W", "B", "B", "B", "W", "B", "B", "As", "As", "As", "As", "B", "B", "B", "B", "As", "As", "As", "As", "B", "B", "B", "B", "As", "As", "As", "As", "B", "B", "B", "B", "As", "As", "As", "As", "B", "B", "B", "B", "As", "As", "As", "As", "B", "B", "B", "B", "As", "As", "As", "As", "B", "B", "B", "B", "As", "As", "As", "As", "B", "B", "B", "B", "As", "As", "As", "As", "B", "B", "B", "B", "As", "As", "As", "As", "As", "As", "W", "W", "B", "W", "B", "W", "W", "W", "W", "W", "W", "W", "W", "W", "W", "W", "W", "W", "W", "W", "W", "W", "W", "W", "W", "W"], "cartesian_positions_angstrom": [[4.704, 4.101, -14.328], [0.236, 1.835, -14.331], [2.499, 6.322, -14.315], [0.025, 6.143, -13.362], [4.542, 1.618, -13.36], [2.247, 3.853, -13.267], [6.421, 3.687, -12.327], [2.13, 1.246, -12.223], [4.309, 5.927, -12.123], [6.401, 1.23, -11.288], [1.634, 5.501, -11.202], [4.178, 1.142, -11.143], [6.233, 5.71, -11.126], [1.528, 3.125, -11.099], [3.839, 3.338, -11.048], [3.165, 0.126, -10.213], [0.068, 3.24, -10.074], [3.393, 5.071, -9.121], [0.018, 4.955, -9.008], [3.384, 1.783, -8.959], [6.738, 1.584, -8.841], [5.078, 5.139, -7.832], [1.729, 5.05, -7.788], [1.69, 1.687, -7.747], [5.044, 1.697, -7.716], [5.056, 3.421, -6.596], [1.72, 6.746, -6.589], [1.696, 3.383, -6.574], [5.07, 0.006, -6.566], [3.382, 3.398, -5.376], [3.387, 6.751, -5.37], [-0.009, 3.402, -5.391], [0.01, 6.76, -5.394], [3.383, 5.075, -4.174], [3.388, 1.693, -4.192], [0.002, 5.081, -4.186], [-0.0, 1.696, -4.2], [5.077, 1.692, -2.992], [5.077, 5.077, -2.992], [1.692, 1.692, -2.992], [1.692, 5.077, -2.992], [5.077, 3.384, -1.795], [5.077, 6.769, -1.795], [1.692, 3.384, -1.795], [1.692, 6.769, -1.795], [0.0, 6.769, -0.598], [0.0, 3.384, -0.598], [3.384, 6.769, -0.598], [3.384, 3.384, -0.598], [0.0, 1.692, 0.598], [0.0, 5.077, 0.598], [3.384, 1.692, 0.598], [3.384, 5.077, 0.598], [1.692, 5.077, 1.795], [1.692, 1.692, 1.795], [5.077, 5.077, 1.795], [5.077, 1.692, 1.795], [1.692, 6.769, 2.992], [1.692, 3.384, 2.992], [5.077, 6.769, 2.992], [5.077, 3.384, 2.992], [3.381, 3.377, 4.183], [3.381, 6.76, 4.187], [0.001, 3.388, 4.191], [0.003, 6.774, 4.189], [3.371, 5.063, 5.381], [3.389, 1.686, 5.374], [0.01, 5.086, 5.387], [-0.004, 1.698, 5.389], [5.071, 5.07, 6.537], [1.703, 1.698, 6.556], [5.066, 1.684, 6.596], [1.694, 5.076, 6.625], [5.085, 3.42, 7.756], [5.049, 6.714, 7.761], [1.69, 0.06, 7.788], [1.707, 3.336, 7.812], [6.752, 6.715, 8.928], [3.424, 3.436, 8.982], [6.758, 3.286, 8.996], [3.363, 0.078, 9.02], [0.257, 4.978, 10.092], [6.317, 1.567, 10.162], [3.83, 1.816, 10.193], [3.139, 5.141, 10.211], [5.184, 5.535, 11.461], [1.756, 0.778, 12.171], [1.561, 4.978, 12.452], [6.034, 0.684, 12.772], [5.941, 2.806, 12.838], [3.69, 2.524, 12.833], [3.62, 4.783, 12.87], [5.628, 4.682, 13.804], [1.124, 2.581, 13.893], [3.469, 0.065, 13.932], [0.92, 6.682, 14.826], [5.407, 2.173, 15.004], [3.152, 4.393, 15.023], [2.937, 1.935, 15.933], [5.231, 6.46, 15.936], [0.679, 4.236, 15.956], [0.477, 1.732, 16.949], [2.729, 6.246, 16.959], [4.988, 3.989, 16.972], [0.252, 6.03, 17.972], [2.503, 3.765, 17.99], [4.763, 1.504, 17.986], [0.024, 3.54, 19.004], [2.281, 1.289, 18.978], [4.543, 5.799, 18.994], [6.57, 1.057, 20.024], [2.056, 5.58, 20.016], [4.309, 3.319, 20.009]]}, "structure_relaxed_in_r2scan": {"lattice_angstrom": [[6.769, 0.0, 0.0], [0.0, 6.769, 0.0], [-2.942, -1.006, 35.422]], "species": ["W", "W", "W", "W", "W", "W", "W", "W", "W", "W", "W", "B", "B", "B", "W", "B", "B", "As", "As", "As", "As", "B", "B", "B", "B", "As", "As", "As", "As", "B", "B", "B", "B", "As", "As", "As", "As", "B", "B", "B", "B", "As", "As", "As", "As", "B", "B", "B", "B", "As", "As", "As", "As", "B", "B", "B", "B", "As", "As", "As", "As", "B", "B", "B", "B", "As", "As", "As", "As", "B", "B", "B", "B", "As", "As", "As", "As", "B", "B", "B", "B", "As", "As", "As", "As", "As", "As", "W", "W", "B", "W", "B", "W", "W", "W", "W", "W", "W", "W", "W", "W", "W", "W", "W", "W", "W", "W", "W", "W", "W", "W", "W", "W"], "cartesian_positions_angstrom": [[4.765, 4.092, -14.338], [0.291, 1.834, -14.376], [2.534, 6.319, -14.352], [0.057, 6.117, -13.378], [4.588, 1.593, -13.377], [2.296, 3.845, -13.289], [6.486, 3.635, -12.324], [2.126, 1.284, -12.268], [4.339, 5.919, -12.149], [6.4, 1.177, -11.298], [1.693, 5.533, -11.279], [4.168, 1.145, -11.184], [6.292, 5.674, -11.123], [1.589, 3.181, -11.109], [3.869, 3.316, -11.03], [3.151, 0.157, -10.238], [0.048, 3.172, -10.082], [3.404, 5.063, -9.142], [-0.006, 4.928, -9.073], [3.374, 1.759, -8.953], [6.729, 1.538, -8.841], [5.082, 5.142, -7.851], [1.724, 5.062, -7.845], [1.692, 1.683, -7.743], [5.031, 1.697, -7.718], [5.048, 3.422, -6.605], [1.718, 6.741, -6.599], [1.681, 3.392, -6.59], [5.069, 0.0, -6.569], [3.372, 3.406, -5.386], [3.385, 6.744, -5.374], [-0.015, 3.411, -5.399], [0.012, 6.759, -5.397], [3.38, 5.075, -4.174], [3.385, 1.692, -4.198], [-0.001, 5.083, -4.187], [-0.001, 1.697, -4.205], [5.077, 1.692, -2.992], [5.077, 5.077, -2.992], [1.692, 1.692, -2.992], [1.692, 5.077, -2.992], [5.077, 3.384, -1.795], [5.077, 6.769, -1.795], [1.692, 3.384, -1.795], [1.692, 6.769, -1.795], [0.0, 6.769, -0.598], [0.0, 3.384, -0.598], [3.384, 6.769, -0.598], [3.384, 3.384, -0.598], [0.0, 1.692, 0.598], [0.0, 5.077, 0.598], [3.384, 1.692, 0.598], [3.384, 5.077, 0.598], [1.692, 5.077, 1.795], [1.692, 1.692, 1.795], [5.077, 5.077, 1.795], [5.077, 1.692, 1.795], [1.692, 6.769, 2.992], [1.692, 3.384, 2.992], [5.077, 6.769, 2.992], [5.077, 3.384, 2.992], [3.383, 3.384, 4.184], [3.383, 6.766, 4.188], [0.001, 3.393, 4.192], [0.004, 6.78, 4.19], [3.371, 5.07, 5.385], [3.394, 1.693, 5.378], [0.013, 5.093, 5.389], [-0.005, 1.704, 5.393], [5.074, 5.084, 6.541], [1.706, 1.709, 6.553], [5.068, 1.696, 6.608], [1.695, 5.089, 6.626], [5.089, 3.437, 7.766], [5.05, 6.727, 7.776], [1.695, 0.075, 7.788], [1.708, 3.346, 7.8], [6.761, 6.74, 8.938], [3.416, 3.455, 8.984], [6.772, 3.309, 8.994], [3.362, 0.082, 9.034], [0.264, 5.003, 10.1], [6.321, 1.59, 10.163], [3.819, 1.838, 10.195], [3.133, 5.144, 10.221], [5.192, 5.494, 11.455], [1.742, 0.722, 12.218], [1.534, 4.947, 12.565], [5.999, 0.659, 12.778], [5.923, 2.77, 12.851], [3.649, 2.525, 12.878], [3.595, 4.752, 12.91], [5.605, 4.645, 13.813], [1.138, 2.522, 13.936], [3.478, 0.046, 13.96], [0.914, 6.647, 14.86], [5.412, 2.152, 15.035], [3.16, 4.36, 15.076], [2.936, 1.9, 15.988], [5.23, 6.433, 15.975], [0.676, 4.198, 15.982], [0.476, 1.703, 16.998], [2.724, 6.214, 17.006], [4.99, 3.961, 17.021], [0.252, 6.002, 18.009], [2.502, 3.736, 18.031], [4.767, 1.475, 18.022], [0.026, 3.513, 19.042], [2.281, 1.259, 19.024], [4.542, 5.775, 19.027], [6.574, 1.033, 20.055], [2.056, 5.548, 20.058], [4.316, 3.296, 20.05]]}}, {"contact_face": "(110)", "contact_strains_percent": [1.3, -4.5], "area_angstrom2": 68.7, "formula": "As60B55W60", "electron_barrier_eV": 1.21, "hole_barrier_eV": 0.55, "interface_energy_J_per_m2": 2.2, "k_mesh": [4, 4, 1], "largest_force_eV_per_angstrom": 0.104, "relaxation_settled": true, "thickest_mixed_layer_angstrom": 0.0, "contact_atoms": 60, "contact_atoms_over_3.6_angstrom_from_the_semiconductors": 40, "structure_from_the_learned_potential": {"lattice_angstrom": [[3.384, 6.769, 0.0], [-6.769, 6.769, 0.0], [1.884, 1.316, 37.368]], "species": ["W", "W", "W", "W", "W", "W", "W", "W", "W", "W", "W", "W", "W", "W", "W", "W", "W", "W", "W", "W", "As", "As", "As", "As", "As", "As", "B", "B", "B", "B", "B", "B", "As", "As", "As", "As", "As", "As", "B", "B", "B", "B", "B", "B", "As", "As", "As", "As", "As", "As", "B", "B", "B", "B", "B", "B", "As", "As", "As", "As", "As", "As", "B", "B", "B", "B", "B", "B", "As", "As", "As", "As", "As", "As", "B", "B", "B", "B", "B", "B", "As", "As", "As", "As", "As", "As", "B", "B", "B", "B", "B", "B", "As", "As", "As", "As", "As", "As", "B", "B", "B", "B", "B", "B", "As", "As", "As", "As", "As", "As", "B", "B", "B", "B", "B", "B", "As", "As", "As", "As", "As", "As", "B", "B", "B", "B", "B", "B", "As", "As", "As", "As", "As", "As", "B", "W", "W", "W", "W", "W", "W", "W", "W", "W", "W", "W", "W", "W", "W", "W", "W", "W", "W", "W", "W", "W", "W", "W", "W", "W", "W", "W", "W", "W", "W", "W", "W", "W", "W", "W", "W", "W", "W", "W", "W"], "cartesian_positions_angstrom": [[-2.18, 2.723, -13.478], [-1.193, 10.811, -13.475], [0.841, 6.794, -13.456], [-4.214, 6.74, -13.454], [-1.841, 5.415, -13.457], [-1.532, 8.119, -13.457], [0.507, 4.085, -13.416], [-3.546, 12.17, -13.412], [-3.88, 9.45, -13.414], [0.173, 1.366, -13.412], [-0.17, 8.854, -11.268], [-3.209, 4.68, -11.264], [1.848, 4.765, -11.232], [-5.228, 8.772, -11.228], [-5.611, 6.07, -11.212], [2.229, 7.467, -11.218], [-0.472, 6.18, -11.15], [-2.909, 7.357, -11.147], [-2.608, 10.109, -11.096], [-0.772, 3.431, -11.099], [-3.299, 11.713, -9.08], [-0.082, 1.829, -9.083], [-3.293, 8.533, -8.958], [-0.089, 5.014, -8.956], [-0.05, 8.236, -8.931], [-3.336, 5.306, -8.93], [1.701, 5.031, -7.851], [-5.082, 8.509, -7.849], [-5.043, 5.128, -7.777], [1.658, 8.412, -7.781], [-1.668, 8.434, -7.689], [-1.717, 5.108, -7.69], [1.718, 6.732, -6.605], [-5.1, 6.81, -6.604], [-5.076, 10.155, -6.608], [-1.652, 10.173, -6.576], [-1.732, 3.368, -6.577], [-1.693, 6.77, -6.496], [-6.768, 6.771, -5.389], [-0.006, 3.381, -5.406], [0.024, 6.76, -5.372], [-3.384, 3.385, -5.353], [-3.408, 6.779, -5.37], [-3.378, 10.159, -5.405], [-0.002, 1.695, -4.195], [0.004, 5.068, -4.19], [0.008, 8.457, -4.179], [-3.391, 5.083, -4.178], [-3.388, 8.473, -4.19], [-3.381, 11.847, -4.196], [-5.077, 5.077, -2.992], [-5.077, 8.461, -2.992], [1.692, 5.077, -2.992], [-1.692, 1.692, -2.992], [-1.692, 5.077, -2.992], [-1.692, 8.461, -2.992], [-5.077, 6.769, -1.795], [-5.077, 10.154, -1.795], [1.692, 6.769, -1.795], [-1.692, 3.384, -1.795], [-1.692, 6.769, -1.795], [-1.692, 10.154, -1.795], [-3.384, 3.384, -0.598], [-3.384, 6.769, -0.598], [-3.384, 10.154, -0.598], [-6.769, 6.769, -0.598], [0.0, 3.384, -0.598], [0.0, 6.769, -0.598], [-3.384, 5.077, 0.598], [-3.384, 8.461, 0.598], [-3.384, 11.846, 0.598], [0.0, 1.692, 0.598], [0.0, 5.077, 0.598], [0.0, 8.461, 0.598], [-1.692, 1.692, 1.795], [-1.692, 5.077, 1.795], [-1.692, 8.461, 1.795], [-5.077, 5.077, 1.795], [-5.077, 8.461, 1.795], [1.692, 5.077, 1.795], [-1.692, 3.384, 2.992], [-1.692, 6.769, 2.992], [-1.692, 10.154, 2.992], [-5.077, 6.769, 2.992], [-5.077, 10.154, 2.992], [1.692, 6.769, 2.992], [-6.77, 6.766, 4.189], [-0.002, 3.382, 4.186], [-0.0, 6.767, 4.188], [-3.384, 3.383, 4.187], [-3.385, 6.768, 4.189], [-3.385, 10.152, 4.188], [-0.001, 1.691, 5.383], [-0.001, 5.073, 5.382], [0.0, 8.462, 5.382], [-3.384, 5.076, 5.383], [-3.384, 8.462, 5.386], [-3.385, 11.842, 5.386], [1.688, 5.067, 6.578], [-5.08, 8.458, 6.58], [-1.693, 5.078, 6.579], [-1.691, 11.842, 6.581], [1.691, 8.457, 6.579], [-1.689, 8.466, 6.579], [1.687, 6.758, 7.768], [-5.076, 6.767, 7.774], [-1.688, 6.777, 7.77], [-5.082, 10.147, 7.782], [-1.694, 3.384, 7.772], [-1.688, 10.154, 7.784], [3.374, 6.75, 8.958], [-3.376, 6.783, 8.961], [0.0, 6.766, 8.972], [-0.013, 3.382, 8.975], [-3.386, 10.148, 8.976], [-3.374, 3.384, 8.98], [-3.39, 11.835, 10.17], [-0.017, 1.67, 10.141], [0.017, 8.45, 10.174], [-3.371, 5.1, 10.15], [-0.016, 5.081, 10.176], [-3.383, 8.461, 10.179], [-1.67, 11.869, 11.311], [-5.116, 8.432, 11.315], [-1.672, 8.437, 11.374], [1.678, 5.086, 11.372], [-1.669, 1.676, 11.388], [-1.716, 5.086, 11.394], [-1.557, 10.163, 12.514], [-5.105, 6.768, 12.495], [1.55, 3.366, 12.533], [1.612, 6.755, 12.636], [-1.578, 6.77, 12.644], [-1.678, 3.381, 12.626], [-3.373, 10.14, 13.464], [-0.249, 3.947, 14.711], [0.032, 6.737, 14.676], [-0.656, 1.266, 14.85], [0.327, 9.51, 14.731], [-2.657, 5.425, 14.85], [-2.377, 8.094, 14.889], [-5.038, 6.731, 14.913], [-4.325, 12.139, 14.895], [-1.996, 10.82, 14.989], [-4.702, 9.412, 14.993], [-1.66, 3.344, 17.046], [-1.308, 6.032, 17.052], [1.373, 7.426, 17.054], [1.04, 4.715, 17.081], [-0.975, 8.745, 17.085], [-3.029, 12.814, 17.148], [-4.004, 4.711, 17.131], [-6.085, 8.747, 17.131], [-3.673, 7.414, 17.15], [-3.352, 10.114, 17.182], [-2.329, 8.079, 19.382], [-2.669, 5.371, 19.368], [0.372, 9.433, 19.362], [0.032, 6.729, 19.362], [-4.717, 9.436, 19.399], [-5.047, 6.728, 19.4], [-1.994, 10.789, 19.401], [-0.311, 4.024, 19.363], [-0.656, 1.317, 19.369], [-4.38, 12.147, 19.382], [-3.696, 7.407, 21.661], [-4.036, 4.697, 21.656], [-0.988, 8.756, 21.652], [-1.323, 6.05, 21.636], [-6.062, 8.758, 21.658], [-3.018, 12.821, 21.664], [-3.357, 10.115, 21.667], [-1.664, 3.346, 21.634], [1.386, 7.409, 21.646], [1.048, 4.7, 21.651]]}, "structure_relaxed_in_r2scan": {"lattice_angstrom": [[3.384, 6.769, 0.0], [-6.769, 6.769, 0.0], [1.894, 1.316, 37.387]], "species": ["W", "W", "W", "W", "W", "W", "W", "W", "W", "W", "W", "W", "W", "W", "W", "W", "W", "W", "W", "W", "As", "As", "As", "As", "As", "As", "B", "B", "B", "B", "B", "B", "As", "As", "As", "As", "As", "As", "B", "B", "B", "B", "B", "B", "As", "As", "As", "As", "As", "As", "B", "B", "B", "B", "B", "B", "As", "As", "As", "As", "As", "As", "B", "B", "B", "B", "B", "B", "As", "As", "As", "As", "As", "As", "B", "B", "B", "B", "B", "B", "As", "As", "As", "As", "As", "As", "B", "B", "B", "B", "B", "B", "As", "As", "As", "As", "As", "As", "B", "B", "B", "B", "B", "B", "As", "As", "As", "As", "As", "As", "B", "B", "B", "B", "B", "B", "As", "As", "As", "As", "As", "As", "B", "B", "B", "B", "B", "B", "As", "As", "As", "As", "As", "As", "B", "W", "W", "W", "W", "W", "W", "W", "W", "W", "W", "W", "W", "W", "W", "W", "W", "W", "W", "W", "W", "W", "W", "W", "W", "W", "W", "W", "W", "W", "W", "W", "W", "W", "W", "W", "W", "W", "W", "W", "W"], "cartesian_positions_angstrom": [[-2.187, 2.714, -13.495], [-1.192, 10.82, -13.496], [0.837, 6.786, -13.49], [-4.219, 6.749, -13.49], [-1.848, 5.415, -13.477], [-1.534, 8.121, -13.477], [0.501, 4.077, -13.476], [-3.55, 12.18, -13.47], [-3.884, 9.461, -13.472], [0.17, 1.355, -13.468], [-0.159, 8.832, -11.295], [-3.223, 4.698, -11.293], [1.86, 4.747, -11.312], [-5.242, 8.786, -11.309], [-5.616, 6.068, -11.236], [2.237, 7.47, -11.236], [-0.46, 6.162, -11.226], [-2.924, 7.373, -11.228], [-2.604, 10.12, -11.172], [-0.779, 3.421, -11.172], [-3.284, 11.718, -9.068], [-0.098, 1.832, -9.067], [-3.307, 8.479, -8.975], [-0.077, 5.066, -8.97], [-0.047, 8.342, -8.903], [-3.336, 5.189, -8.903], [1.709, 5.041, -7.876], [-5.092, 8.501, -7.878], [-5.041, 5.087, -7.764], [1.658, 8.449, -7.766], [-1.687, 8.437, -7.694], [-1.697, 5.101, -7.691], [1.714, 6.74, -6.611], [-5.096, 6.8, -6.613], [-5.076, 10.155, -6.617], [-1.674, 10.154, -6.551], [-1.71, 3.383, -6.551], [-1.692, 6.77, -6.498], [-6.768, 6.769, -5.395], [0.004, 3.384, -5.392], [0.024, 6.76, -5.37], [-3.384, 3.384, -5.35], [-3.407, 6.779, -5.37], [-3.388, 10.155, -5.392], [0.0, 1.691, -4.194], [0.007, 5.07, -4.184], [0.01, 8.455, -4.177], [-3.394, 5.083, -4.177], [-3.392, 8.468, -4.184], [-3.384, 11.847, -4.194], [-5.077, 5.077, -2.992], [-5.077, 8.461, -2.992], [1.692, 5.077, -2.992], [-1.692, 1.692, -2.992], [-1.692, 5.077, -2.992], [-1.692, 8.461, -2.992], [-5.077, 6.769, -1.795], [-5.077, 10.154, -1.795], [1.692, 6.769, -1.795], [-1.692, 3.384, -1.795], [-1.692, 6.769, -1.795], [-1.692, 10.154, -1.795], [-3.384, 3.384, -0.598], [-3.384, 6.769, -0.598], [-3.384, 10.154, -0.598], [-6.769, 6.769, -0.598], [0.0, 3.384, -0.598], [0.0, 6.769, -0.598], [-3.384, 5.077, 0.598], [-3.384, 8.461, 0.598], [-3.384, 11.846, 0.598], [0.0, 1.692, 0.598], [0.0, 5.077, 0.598], [0.0, 8.461, 0.598], [-1.692, 1.692, 1.795], [-1.692, 5.077, 1.795], [-1.692, 8.461, 1.795], [-5.077, 5.077, 1.795], [-5.077, 8.461, 1.795], [1.692, 5.077, 1.795], [-1.692, 3.384, 2.992], [-1.692, 6.769, 2.992], [-1.692, 10.154, 2.992], [-5.077, 6.769, 2.992], [-5.077, 10.154, 2.992], [1.692, 6.769, 2.992], [-6.769, 6.768, 4.187], [-0.001, 3.383, 4.185], [-0.0, 6.768, 4.186], [-3.384, 3.385, 4.185], [-3.385, 6.77, 4.187], [-3.385, 10.153, 4.186], [-0.002, 1.692, 5.381], [-0.002, 5.074, 5.38], [-0.0, 8.463, 5.379], [-3.384, 5.076, 5.38], [-3.386, 8.463, 5.384], [-3.384, 11.843, 5.383], [1.69, 5.07, 6.574], [-5.081, 8.461, 6.577], [-1.693, 5.08, 6.575], [-1.69, 11.844, 6.578], [1.69, 8.459, 6.576], [-1.69, 8.467, 6.575], [1.687, 6.758, 7.764], [-5.078, 6.768, 7.769], [-1.689, 6.778, 7.767], [-5.082, 10.15, 7.778], [-1.694, 3.386, 7.769], [-1.689, 10.154, 7.78], [3.376, 6.752, 8.954], [-3.38, 6.785, 8.957], [-0.0, 6.768, 8.968], [-0.012, 3.383, 8.971], [-3.386, 10.149, 8.974], [-3.375, 3.388, 8.974], [-3.396, 11.838, 10.169], [-0.019, 1.668, 10.138], [0.021, 8.452, 10.171], [-3.369, 5.105, 10.147], [-0.021, 5.084, 10.176], [-3.378, 8.461, 10.179], [-1.673, 11.868, 11.32], [-5.114, 8.444, 11.326], [-1.667, 8.425, 11.372], [1.675, 5.106, 11.372], [-1.665, 1.683, 11.391], [-1.721, 5.085, 11.402], [-1.574, 10.151, 12.494], [-5.102, 6.772, 12.506], [1.559, 3.387, 12.518], [1.64, 6.769, 12.649], [-1.596, 6.765, 12.659], [-1.69, 3.379, 12.618], [-3.378, 10.151, 13.476], [-0.263, 3.958, 14.729], [0.034, 6.739, 14.736], [-0.64, 1.263, 14.88], [0.344, 9.509, 14.761], [-2.67, 5.423, 14.886], [-2.373, 8.108, 14.892], [-5.038, 6.728, 14.949], [-4.326, 12.12, 14.891], [-1.982, 10.823, 14.989], [-4.715, 9.401, 14.994], [-1.658, 3.345, 17.066], [-1.304, 6.034, 17.066], [1.374, 7.424, 17.07], [1.043, 4.712, 17.098], [-0.974, 8.748, 17.104], [-3.024, 12.813, 17.15], [-4.006, 4.706, 17.143], [-6.081, 8.757, 17.142], [-3.673, 7.416, 17.153], [-3.349, 10.115, 17.171], [-2.326, 8.079, 19.373], [-2.665, 5.374, 19.378], [0.379, 9.435, 19.372], [0.036, 6.731, 19.37], [-4.711, 9.438, 19.396], [-5.043, 6.731, 19.397], [-1.99, 10.788, 19.398], [-0.308, 4.026, 19.373], [-0.649, 1.319, 19.375], [-4.374, 12.15, 19.373], [-3.687, 7.412, 21.642], [-4.025, 4.702, 21.646], [-0.978, 8.757, 21.642], [-1.318, 6.05, 21.637], [-6.058, 8.756, 21.644], [-3.015, 12.819, 21.645], [-3.352, 10.118, 21.647], [-1.658, 3.348, 21.633], [1.385, 7.411, 21.64], [1.049, 4.696, 21.642]]}}], "notes_on_the_results": {"notes": ["in cell 2 the two interfaces together are rich in the semiconductor's anions, as the search could choose among a face's endings and add atoms; a real contact with fewer to draw on could have another barrier"]}, "run_times": ["structure search with the learned potential PET-MAD, 5 runs (108 to 175 atoms): 427 to 666 s each on 16 vCPUs (AMD EPYC).", "r²SCAN relaxation in our DFT code, 2 runs (113 to 175 atoms): 103 to 304 s each on 16 vCPUs (AMD EPYC).", "r²SCAN single point in our DFT code (113 atoms): 368 s on 16 vCPUs (AMD EPYC).", "r²SCAN single point in our DFT code (175 atoms): 270 s on 16 vCPUs (AMD EPYC)."]}